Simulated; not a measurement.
{"material": "amorphous Ba₀.₆Al₀.₄O₁.₂ on Si", "family": "amorphous insulators on silicon, germanium and other cubic channels", "design": {"channel": "Si", "host": "Ba", "guest": "Al", "share": 0.4, "nitrogen": 0}, "what": "one periodic stack of amorphous Ba₀.₆Al₀.₄O₁.₂ and Si(001), with two interfaces", "formula": "Al20Ba30O76Si88", "method": "A stack is periodic, with two abrupt interfaces on Si(001), and has no native oxide, interlayer, hydrogen or fixed charge. The insulator has just enough extra anions to take the electrons of the faces' cut bonds. The insulator was melted and quenched between the faces by the learned potential PET-MAD, with every mass set to 25 u, under restraints that keep the channel whole, its back bonds free of anions, the anions apart and the film unpolarised. Then r²SCAN relaxed it for up to about eight steps at one k-point, with the channel's inner planes held, and lined up the two sides by the potentials at their atoms. The insulator's edges are medians over 6 cells of the glass alone, which PET-MAD quenched and r²SCAN relaxed. They are from PBE0 with 1/ε∞ of exact exchange, in one snapshot of PET-MAD's zero-point and 300 K vibrations. The channel's edges are HSE06's at r²SCAN's lattice, with the valence edge raised as spin–orbit coupling raises r²SCAN's. The code is our DFT code, but for the channel's lattice and spin–orbit shift and the glass's ε∞, which are VASP's.", "check_against_measurements": {"summary": "This method failed its check, against internal photoemission from one group on 12 channels and photoemission from seven groups on silicon. Between channels, a change in the insulator's conduction edge over the channel's valence edge was 0.68 eV off (root mean square), where 0.5 was allowed and predicting no change gives 0.70. A change of insulator was 0.69 eV off for electrons, against 0.64, and 0.87 for holes, against 0.92. Without silica, both were about twice as far off as predicting no change. Against internal photoemission, the conduction edges of insulators other than silica lay 0.5 eV too low on silicon, on average, and 0.5 eV too high on germanium. Barriers for holes were 0.7 eV too high on average, and Al₂O₃'s and HfO₂'s on silicon 0.9 to 2.3 eV too high. Nine of the alloy channels weren't compared, SiGe among them. The channel's gap, which the barrier for electrons subtracts, is unchecked, as are the density, the permittivity and the bonds.", "properties": {}}, "caveats": ["The potential feels no long-range field, and it sets where the ions near the interface end up, and so the interface's dipole. Melting eight pairs again in r²SCAN moved their mean barriers by up to 0.7 eV, and the standard errors leave that out.", "A stack has a gap if r²SCAN gives it over 0.3 eV at its one k-point. The others are averaged in, and the mean is unsound if they are the majority.", "By our own rule, a cell is partly crystallised if its cations' strongest Bragg peak is over half a perfect crystal's. Glassy ones have 0.15 to 0.4 of it, and some lie between.", "The hybrid's gaps of these glasses can miss those of real films by about 2 eV either way. Silica's is 9.9 eV against a measured 8.9 (Afanas'ev and Stesmans, 2000)."], "this_stack": {"electron_barrier_ev": 2.159, "hole_barrier_ev": 2.081, "r2scan_gap_at_one_k_point_ev": 0.021}, "mean_of_all_stacks": {"electron_barrier_ev": 1.427, "hole_barrier_ev": 2.814, "percent_with_a_gap": 90.0}, "partly_crystallised": false, "strongest_bragg_peak_of_the_cations": 0.132, "mean_atom_of_the_channel_faces": {"bonds_to_insulator_anions": 1.938, "bonds_to_insulator_cations": 0.062, "bonds_along_the_face": 0.125, "share_with_under_four_bonds": 0.062}, "largest_force_left_ev_angstrom": 0.088, "quench_ps": 13.8, "structure_from_learned_potential": {"lattice_angstrom": [[10.88, 0.0, 0.0], [0.0, 10.88, 0.0], [0.0, 0.0, 35.37]], "sites_fractional": [["Si", 0.9833, 0.9755, 0.3815], ["Si", 0.2746, 0.273, 0.3828], ["Si", 0.0168, 0.5148, 0.3855], ["Si", 0.229, 0.7264, 0.3844], ["Si", 0.5485, 0.0533, 0.3838], ["Si", 0.7189, 0.2051, 0.3804], ["Si", 0.4948, 0.4786, 0.3817], ["Si", 0.7667, 0.7729, 0.3849], ["Si", 0.1228, 0.3733, 0.3457], ["Si", 0.3803, 0.1245, 0.3463], ["Si", 0.123, 0.8652, 0.344], ["Si", 0.3793, 0.6254, 0.3465], ["Si", 0.6298, 0.3657, 0.3438], ["Si", 0.8733, 0.1155, 0.3433], ["Si", 0.6235, 0.8816, 0.3475], ["Si", 0.8733, 0.6244, 0.3475], ["Si", 0.9984, 0.2483, 0.3077], ["Si", 0.2502, 0.9984, 0.3086], ["Si", 0.9957, 0.7455, 0.3066], ["Si", 0.2507, 0.5007, 0.3078], ["Si", 0.4986, 0.249, 0.306], ["Si", 0.7471, 0.9956, 0.306], ["Si", 0.5004, 0.7532, 0.3086], ["Si", 0.7509, 0.4998, 0.3081], ["Si", 0.125, 0.125, 0.2691], ["Si", 0.375, 0.375, 0.2691], ["Si", 0.125, 0.625, 0.2691], ["Si", 0.375, 0.875, 0.2691], ["Si", 0.625, 0.125, 0.2691], ["Si", 0.875, 0.375, 0.2691], ["Si", 0.625, 0.625, 0.2691], ["Si", 0.875, 0.875, 0.2691], ["Si", 0.0, 0.0, 0.2307], ["Si", 0.25, 0.25, 0.2307], ["Si", 0.0, 0.5, 0.2307], ["Si", 0.25, 0.75, 0.2307], ["Si", 0.5, 0.0, 0.2307], ["Si", 0.75, 0.25, 0.2307], ["Si", 0.5, 0.5, 0.2307], ["Si", 0.75, 0.75, 0.2307], ["Si", 0.125, 0.375, 0.1922], ["Si", 0.375, 0.125, 0.1922], ["Si", 0.125, 0.875, 0.1922], ["Si", 0.375, 0.625, 0.1922], ["Si", 0.625, 0.375, 0.1922], ["Si", 0.875, 0.125, 0.1922], ["Si", 0.625, 0.875, 0.1922], ["Si", 0.875, 0.625, 0.1922], ["Si", 0.0, 0.25, 0.1538], ["Si", 0.25, 0.0, 0.1538], ["Si", 0.0, 0.75, 0.1538], ["Si", 0.25, 0.5, 0.1538], ["Si", 0.5, 0.25, 0.1538], ["Si", 0.75, 0.0, 0.1538], ["Si", 0.5, 0.75, 0.1538], ["Si", 0.75, 0.5, 0.1538], ["Si", 0.125, 0.125, 0.1153], ["Si", 0.375, 0.375, 0.1153], ["Si", 0.125, 0.625, 0.1153], ["Si", 0.375, 0.875, 0.1153], ["Si", 0.625, 0.125, 0.1153], ["Si", 0.875, 0.375, 0.1153], ["Si", 0.625, 0.625, 0.1153], ["Si", 0.875, 0.875, 0.1153], ["Si", 0.9897, 0.009, 0.0777], ["Si", 0.2479, 0.2584, 0.0767], ["Si", 0.9935, 0.5004, 0.0754], ["Si", 0.2541, 0.7516, 0.0752], ["Si", 0.5017, 0.998, 0.0781], ["Si", 0.7498, 0.2551, 0.0736], ["Si", 0.4972, 0.5045, 0.0733], ["Si", 0.749, 0.7542, 0.0754], ["Si", 0.1336, 0.3955, 0.0362], ["Si", 0.3789, 0.1293, 0.042], ["Si", 0.1186, 0.8853, 0.0429], ["Si", 0.3806, 0.6367, 0.0311], ["Si", 0.6192, 0.3781, 0.0331], ["Si", 0.883, 0.1357, 0.0336], ["Si", 0.6227, 0.8798, 0.0381], ["Si", 0.8741, 0.6317, 0.0344], ["Si", 0.0415, 0.2455, 0.9971], ["Si", 0.2346, 0.0216, 0.0079], ["Si", 0.0173, 0.7557, 0.0013], ["Si", 0.2377, 0.5316, 0.9915], ["Si", 0.5097, 0.2285, 0.9993], ["Si", 0.7279, 0.0236, 0.0], ["Si", 0.4949, 0.6944, 0.972], ["Si", 0.6849, 0.4893, 0.979], ["Ba", 0.7638, 0.5185, 0.5714], ["O", 0.5171, 0.9047, 0.5784], ["Ba", 0.9746, 0.2539, 0.839], ["O", 0.3158, 0.705, 0.6988], ["O", 0.8741, 0.3252, 0.5915], ["O", 0.5488, 0.4317, 0.5278], ["Ba", 0.9939, 0.4462, 0.6655], ["Ba", 0.3852, 0.5272, 0.6541], ["O", 0.6688, 0.5308, 0.7163], ["O", 0.1813, 0.8763, 0.9088], ["O", 0.9005, 0.2394, 0.7678], ["O", 0.3317, 0.274, 0.522], ["O", 0.7789, 0.074, 0.7328], ["O", 0.83, 0.0629, 0.8211], ["O", 0.8606, 0.4939, 0.8437], ["Al", 0.8827, 0.1969, 0.7185], ["O", 0.5568, 0.5585, 0.9633], ["O", 0.5066, 0.0343, 0.4272], ["Ba", 0.0565, 0.6357, 0.4798], ["O", 0.3321, 0.4114, 0.8624], ["O", 0.1982, 0.9141, 0.8306], ["Ba", 0.4963, 0.0073, 0.9375], ["O", 0.9297, 0.5834, 0.7227], ["O", 0.1448, 0.1289, 0.9872], ["O", 0.0147, 0.7091, 0.8169], ["O", 0.6053, 0.7444, 0.8349], ["O", 0.4606, 0.7542, 0.7648], ["Al", 0.4529, 0.0304, 0.554], ["Ba", 0.0471, 0.7852, 0.6976], ["Ba", 0.0983, 0.7913, 0.5892], ["O", 0.4654, 0.9891, 0.5048], ["Al", 0.7767, 0.1332, 0.7807], ["Ba", 0.4471, 0.241, 0.8254], ["O", 0.1136, 0.4564, 0.8133], ["Ba", 0.9897, 0.0287, 0.9359], ["Ba", 0.3727, 0.8766, 0.6428], ["O", 0.2367, 0.2401, 0.4249], ["O", 0.0537, 0.0345, 0.4156], ["Ba", 0.0072, 0.2342, 0.4507], ["O", 0.6069, 0.9695, 0.6487], ["O", 0.3721, 0.9619, 0.7197], ["O", 0.564, 0.2184, 0.484], ["Al", 0.9625, 0.3295, 0.5498], ["Ba", 0.7592, 0.4343, 0.7776], ["O", 0.7759, 0.9914, 0.5862], ["O", 0.7864, 0.5935, 0.9959], ["O", 0.5557, 0.3536, 0.6658], ["O", 0.6386, 0.2163, 0.7834], ["O", 0.0251, 0.1694, 0.6981], ["O", 0.7238, 0.7426, 0.4277], ["O", 0.0131, 0.288, 0.9542], ["Al", 0.7676, 0.8046, 0.9483], ["O", 0.7831, 0.7547, 0.6869], ["O", 0.8792, 0.2719, 0.5109], ["O", 0.3159, 0.6774, 0.5962], ["O", 0.3683, 0.0432, 0.8769], ["Ba", 0.4477, 0.7075, 0.5396], ["O", 0.7565, 0.9712, 0.9561], ["Al", 0.7991, 0.6823, 0.6428], ["Ba", 0.2217, 0.4632, 0.5672], ["Ba", 0.6592, 0.5551, 0.8799], ["Ba", 0.127, 0.1582, 0.6319], ["O", 0.2648, 0.6542, 0.8256], ["O", 0.9935, 0.4877, 0.5381], ["Ba", 0.4065, 0.7974, 0.8606], ["O", 0.1408, 0.6977, 0.9752], ["O", 0.9234, 0.8028, 0.9681], ["Al", 0.5806, 0.6802, 0.7896], ["Ba", 0.8222, 0.8349, 0.8343], ["Ba", 0.3593, 0.4356, 0.4664], ["O", 0.8724, 0.8807, 0.3985], ["O", 0.9682, 0.4693, 0.4255], ["O", 0.2912, 0.9386, 0.9735], ["O", 0.3848, 0.7301, 0.9407], ["O", 0.7022, 0.7419, 0.6071], ["O", 0.1936, 0.8083, 0.7605], ["O", 0.3766, 0.3839, 0.3867], ["O", 0.756, 0.5221, 0.6437], ["O", 0.723, 0.7139, 0.7655], ["O", 0.1015, 0.2482, 0.5608], ["Al", 0.6905, 0.4279, 0.6794], ["O", 0.7752, 0.2438, 0.4201], ["Al", 0.2124, 0.9951, 0.8737], ["Ba", 0.1886, 0.0927, 0.7512], ["O", 0.2695, 0.7859, 0.4228], ["Al", 0.2414, 0.8047, 0.9488], ["Al", 0.7829, 0.6448, 0.7238], ["O", 0.1124, 0.1191, 0.8808], ["Ba", 0.519, 0.1976, 0.7189], ["O", 0.2684, 0.6017, 0.5059], ["Al", 0.2202, 0.5131, 0.8488], ["Al", 0.3388, 0.8102, 0.7367], ["Ba", 0.2702, 0.9998, 0.4528], ["Al", 0.2156, 0.1621, 0.536], ["O", 0.9111, 0.8181, 0.4861], ["O", 0.5447, 0.5236, 0.797], ["O", 0.7955, 0.7387, 0.9048], ["O", 0.1295, 0.0936, 0.5002], ["Ba", 0.6944, 0.1882, 0.6187], ["O", 0.4446, 0.2416, 0.9586], ["O", 0.5336, 0.1697, 0.5627], ["Ba", 0.9616, 0.5355, 0.9363], ["O", 0.7959, 0.3073, 0.6924], ["Ba", 0.716, 0.399, 0.4696], ["Ba", 0.3298, 0.514, 0.7653], ["Ba", 0.8804, 0.0358, 0.5266], ["Al", 0.7962, 0.8567, 0.4561], ["Al", 0.0043, 0.5596, 0.836], ["O", 0.21, 0.3944, 0.6388], ["O", 0.1437, 0.9196, 0.6414], ["Al", 0.4981, 0.2757, 0.5275], ["O", 0.745, 0.4363, 0.9414], ["O", 0.0959, 0.5469, 0.8793], ["Ba", 0.6306, 0.898, 0.717], ["O", 0.294, 0.0533, 0.5651], ["O", 0.3449, 0.2593, 0.7619], ["O", 0.1261, 0.6174, 0.3936], ["O", 0.7156, 0.9847, 0.4704], ["O", 0.6056, 0.7842, 0.9567], ["Al", 0.1607, 0.7735, 0.8084], ["Ba", 0.2536, 0.2967, 0.9219], ["Al", 0.5716, 0.0593, 0.4737], ["O", 0.624, 0.1294, 0.9892], ["O", 0.5463, 0.5071, 0.4226], ["O", 0.9568, 0.6743, 0.6311], ["Al", 0.6587, 0.9006, 0.6057]]}, "structure_after_r2scan": {"lattice_angstrom": [[10.88, 0.0, 0.0], [0.0, 10.88, 0.0], [0.0, 0.0, 35.37]], "sites_fractional": [["Si", 0.9803, 0.9728, 0.3841], ["Si", 0.2719, 0.2714, 0.384], ["Si", 0.0143, 0.5108, 0.3873], ["Si", 0.2268, 0.721, 0.3878], ["Si", 0.548, 0.0514, 0.3845], ["Si", 0.717, 0.2008, 0.3824], ["Si", 0.4933, 0.475, 0.3847], ["Si", 0.7648, 0.7705, 0.3857], ["Si", 0.1217, 0.3726, 0.3466], ["Si", 0.3797, 0.1238, 0.3473], ["Si", 0.1235, 0.8641, 0.346], ["Si", 0.3784, 0.6237, 0.3478], ["Si", 0.6309, 0.365, 0.3452], ["Si", 0.8735, 0.1157, 0.3442], ["Si", 0.6228, 0.8805, 0.3483], ["Si", 0.8732, 0.6227, 0.3487], ["Si", 0.9985, 0.2477, 0.3081], ["Si", 0.2497, 0.9976, 0.3094], ["Si", 0.9961, 0.7451, 0.3077], ["Si", 0.2499, 0.5, 0.3087], ["Si", 0.4983, 0.2491, 0.3071], ["Si", 0.7472, 0.9952, 0.3067], ["Si", 0.4996, 0.7518, 0.3093], ["Si", 0.7502, 0.4993, 0.3086], ["Si", 0.125, 0.125, 0.2691], ["Si", 0.375, 0.375, 0.2691], ["Si", 0.125, 0.625, 0.2691], ["Si", 0.375, 0.875, 0.2691], ["Si", 0.625, 0.125, 0.2691], ["Si", 0.875, 0.375, 0.2691], ["Si", 0.625, 0.625, 0.2691], ["Si", 0.875, 0.875, 0.2691], ["Si", 0.0, 0.0, 0.2307], ["Si", 0.25, 0.25, 0.2307], ["Si", 0.0, 0.5, 0.2307], ["Si", 0.25, 0.75, 0.2307], ["Si", 0.5, 0.0, 0.2307], ["Si", 0.75, 0.25, 0.2307], ["Si", 0.5, 0.5, 0.2307], ["Si", 0.75, 0.75, 0.2307], ["Si", 0.125, 0.375, 0.1922], ["Si", 0.375, 0.125, 0.1922], ["Si", 0.125, 0.875, 0.1922], ["Si", 0.375, 0.625, 0.1922], ["Si", 0.625, 0.375, 0.1922], ["Si", 0.875, 0.125, 0.1922], ["Si", 0.625, 0.875, 0.1922], ["Si", 0.875, 0.625, 0.1922], ["Si", 0.0, 0.25, 0.1538], ["Si", 0.25, 0.0, 0.1538], ["Si", 0.0, 0.75, 0.1538], ["Si", 0.25, 0.5, 0.1538], ["Si", 0.5, 0.25, 0.1538], ["Si", 0.75, 0.0, 0.1538], ["Si", 0.5, 0.75, 0.1538], ["Si", 0.75, 0.5, 0.1538], ["Si", 0.125, 0.125, 0.1153], ["Si", 0.375, 0.375, 0.1153], ["Si", 0.125, 0.625, 0.1153], ["Si", 0.375, 0.875, 0.1153], ["Si", 0.625, 0.125, 0.1153], ["Si", 0.875, 0.375, 0.1153], ["Si", 0.625, 0.625, 0.1153], ["Si", 0.875, 0.875, 0.1153], ["Si", 0.9906, 0.0077, 0.0783], ["Si", 0.2482, 0.2578, 0.0772], ["Si", 0.9954, 0.4967, 0.0761], ["Si", 0.2551, 0.7497, 0.0762], ["Si", 0.5006, 0.9982, 0.079], ["Si", 0.7504, 0.2526, 0.0745], ["Si", 0.4984, 0.5024, 0.0745], ["Si", 0.7515, 0.7502, 0.0765], ["Si", 0.1333, 0.3916, 0.0366], ["Si", 0.3778, 0.1276, 0.0431], ["Si", 0.1196, 0.8822, 0.0446], ["Si", 0.3827, 0.6344, 0.0337], ["Si", 0.6185, 0.373, 0.0354], ["Si", 0.8835, 0.1339, 0.0348], ["Si", 0.629, 0.8819, 0.0412], ["Si", 0.8767, 0.6261, 0.0367], ["Si", 0.0413, 0.2397, 0.9985], ["Si", 0.2359, 0.0167, 0.0098], ["Si", 0.0199, 0.7488, 0.0042], ["Si", 0.2411, 0.528, 0.9932], ["Si", 0.5092, 0.2242, 0.0006], ["Si", 0.7298, 0.0226, 0.002], ["Si", 0.4973, 0.6875, 0.9768], ["Si", 0.6876, 0.4816, 0.9823], ["Ba", 0.7545, 0.4985, 0.5735], ["O", 0.5179, 0.889, 0.5794], ["Ba", 0.9896, 0.229, 0.8383], ["O", 0.321, 0.6706, 0.7054], ["O", 0.8775, 0.3067, 0.5966], ["O", 0.5513, 0.4191, 0.5333], ["Ba", 0.9788, 0.4127, 0.665], ["Ba", 0.3718, 0.5029, 0.6542], ["O", 0.6547, 0.516, 0.7219], ["O", 0.1747, 0.8635, 0.9144], ["O", 0.9017, 0.2148, 0.7703], ["O", 0.3316, 0.2628, 0.5264], ["O", 0.7698, 0.0543, 0.7375], ["O", 0.8309, 0.0465, 0.826], ["O", 0.8691, 0.4754, 0.8518], ["Al", 0.8723, 0.1762, 0.7212], ["O", 0.5588, 0.5522, 0.9684], ["O", 0.509, 0.0318, 0.4283], ["Ba", 0.0523, 0.6253, 0.4808], ["O", 0.342, 0.3862, 0.8612], ["O", 0.1982, 0.8795, 0.8362], ["Ba", 0.5002, 0.9998, 0.9375], ["O", 0.9173, 0.5501, 0.7269], ["O", 0.1431, 0.1215, 0.9896], ["O", 0.0201, 0.6827, 0.8198], ["O", 0.6154, 0.7415, 0.8385], ["O", 0.4644, 0.7391, 0.7701], ["Al", 0.4529, 0.0162, 0.5552], ["Ba", 0.0534, 0.7429, 0.6997], ["Ba", 0.0839, 0.7694, 0.5924], ["O", 0.4646, 0.9801, 0.506], ["Al", 0.7752, 0.1146, 0.7851], ["Ba", 0.4428, 0.2001, 0.8263], ["O", 0.1104, 0.4268, 0.8154], ["Ba", 0.9898, 0.0224, 0.9356], ["Ba", 0.3702, 0.8576, 0.6427], ["O", 0.2327, 0.2374, 0.4262], ["O", 0.0481, 0.0287, 0.4193], ["Ba", 0.0045, 0.2281, 0.4533], ["O", 0.6077, 0.9508, 0.6497], ["O", 0.3773, 0.9346, 0.72], ["O", 0.56, 0.2109, 0.4865], ["Al", 0.958, 0.3135, 0.5529], ["Ba", 0.7741, 0.4173, 0.7795], ["O", 0.7808, 0.9725, 0.5887], ["O", 0.7924, 0.5837, 0.9986], ["O", 0.5402, 0.3389, 0.6717], ["O", 0.6414, 0.2032, 0.7893], ["O", 0.0089, 0.1543, 0.6972], ["O", 0.7208, 0.7374, 0.4283], ["O", 0.0124, 0.281, 0.9556], ["Al", 0.7691, 0.7964, 0.9524], ["O", 0.784, 0.732, 0.6894], ["O", 0.8726, 0.2565, 0.5147], ["O", 0.3045, 0.6636, 0.5988], ["O", 0.3737, 0.0091, 0.8795], ["Ba", 0.4349, 0.696, 0.5397], ["O", 0.7596, 0.964, 0.9594], ["Al", 0.7954, 0.6599, 0.6451], ["Ba", 0.2135, 0.4475, 0.5686], ["Ba", 0.6557, 0.5342, 0.8783], ["Ba", 0.1156, 0.1352, 0.6306], ["O", 0.27, 0.625, 0.8229], ["O", 0.9862, 0.4727, 0.5422], ["Ba", 0.4071, 0.768, 0.8607], ["O", 0.1462, 0.6872, 0.9802], ["O", 0.9266, 0.7967, 0.9713], ["Al", 0.5931, 0.6743, 0.7935], ["Ba", 0.8332, 0.8179, 0.8364], ["Ba", 0.3567, 0.4168, 0.4683], ["O", 0.8687, 0.8787, 0.401], ["O", 0.9661, 0.462, 0.4273], ["O", 0.2971, 0.9307, 0.9768], ["O", 0.3917, 0.7258, 0.9448], ["O", 0.7028, 0.7233, 0.6094], ["O", 0.1953, 0.7981, 0.7626], ["O", 0.375, 0.3811, 0.3892], ["O", 0.7428, 0.5028, 0.648], ["O", 0.7311, 0.7038, 0.7682], ["O", 0.098, 0.2305, 0.5621], ["Al", 0.6758, 0.4129, 0.6842], ["O", 0.7706, 0.2319, 0.4232], ["Al", 0.2156, 0.9704, 0.8766], ["Ba", 0.1893, 0.0712, 0.7428], ["O", 0.2686, 0.7756, 0.4269], ["Al", 0.2463, 0.7965, 0.9525], ["Al", 0.7775, 0.6248, 0.7263], ["O", 0.1245, 0.1016, 0.8834], ["Ba", 0.5284, 0.1723, 0.7209], ["O", 0.2608, 0.5813, 0.5087], ["Al", 0.2287, 0.4848, 0.846], ["Al", 0.3425, 0.788, 0.7396], ["Ba", 0.2713, 0.9967, 0.4516], ["Al", 0.2168, 0.1474, 0.5378], ["O", 0.9064, 0.8067, 0.4875], ["O", 0.5672, 0.519, 0.8055], ["O", 0.7911, 0.7226, 0.9102], ["O", 0.1336, 0.0802, 0.5015], ["Ba", 0.6938, 0.1679, 0.6198], ["O", 0.4423, 0.2355, 0.9602], ["O", 0.5342, 0.1546, 0.5652], ["Ba", 0.9543, 0.5297, 0.9323], ["O", 0.7758, 0.289, 0.6994], ["Ba", 0.7141, 0.3894, 0.4715], ["Ba", 0.3744, 0.4926, 0.7635], ["Ba", 0.8847, 0.0194, 0.5277], ["Al", 0.7961, 0.851, 0.4562], ["Al", 0.012, 0.5346, 0.839], ["O", 0.1974, 0.3669, 0.6415], ["O", 0.1395, 0.8938, 0.6464], ["Al", 0.4982, 0.2643, 0.5307], ["O", 0.7437, 0.4237, 0.945], ["O", 0.1142, 0.5208, 0.8809], ["Ba", 0.63, 0.8768, 0.7165], ["O", 0.2945, 0.0395, 0.5681], ["O", 0.3493, 0.2286, 0.7631], ["O", 0.1232, 0.6133, 0.3969], ["O", 0.7158, 0.9773, 0.4727], ["O", 0.6114, 0.7802, 0.9676], ["Al", 0.1643, 0.7477, 0.809], ["Ba", 0.2514, 0.2963, 0.9218], ["Al", 0.5716, 0.0521, 0.4752], ["O", 0.6245, 0.1263, 0.9915], ["O", 0.5435, 0.4996, 0.4261], ["O", 0.9533, 0.6451, 0.6351], ["Al", 0.6603, 0.8819, 0.6064]]}, "definitions": "The barrier for holes is the channel's valence edge less the insulator's, and that for electrons is the insulator's conduction edge less the channel's. By our own rule, the glass's valence edge passes over one filled level for every 20 anions, which in oxides usually puts it 0.2 to 0.7 eV under the highest, and with nitrogen can put it further. Its conduction edge passes over up to as many empty levels that are spread over fewer than ten atoms.", "run_times": ["r²SCAN and HSE06 on the channel's crystal in our DFT code (8 atoms): 26 s on 16 vCPUs (Intel Xeon).", "melt, quench and vibrations of the glass with PET-MAD, 6 runs (99 atoms): 1,309 to 2,111 s each on 4 vCPUs (AMD EPYC).", "r²SCAN relaxation of the glass in our DFT code, 6 runs (99 atoms): 98 to 584 s each on 16 vCPUs (AMD EPYC).", "levels of the glass in our DFT code, once with HSE06 and twice with dielectric-dependent PBE0, 6 runs (99 atoms): 202 to 371 s each on 16 vCPUs (AMD EPYC).", "melt and quench of the insulator on the channel with PET-MAD, 10 runs (214 atoms): 569 to 1,355 s each on 16 vCPUs (AMD EPYC, Intel Xeon).", "r²SCAN relaxation of the stack in our DFT code, 10 runs (214 atoms): 150 to 335 s each on 16 vCPUs (AMD EPYC, Intel Xeon)."]}